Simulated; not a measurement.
{"material": "amorphous Si₃₉Al₃₆B₂₅ oxide", "family": "silicate glasses and oxynitrides", "design": {"base": "Si", "second": "B", "second_percent": 25, "third": "Al", "third_percent": 36, "fourth": null, "fourth_percent": 0, "nitrogen": 0}, "nominal_atomic_percent": {"Al": 13.36, "B": 9.28, "O": 62.89, "Si": 14.47}, "method": "One cell of this glass, which learned potentials quenched from the melt and DFT then relaxed. One cell's values scatter about the glass's. Springs kept the hot anions from pairing. So fast a quench leaves more disorder than a real glass has, and the composition may really crystallise or unmix. VASP then calculated the cells in r²SCAN+rVV10 at one k-point, without spin. A cell counts as relaxed if no force is over 0.15 eV/Å. A learned potential proposes how the ions follow a strain or a field, and directions in which it slides are pinned. That can leave one cell's modulus a fifth too high. The moduli are Voigt's averages, an upper bound. Neighbours are counted within 1.32 times the cation's usual distance to its three nearest anions, and their means are over the cations. The mean bond length averages each kind of bond's median. The formation energy is from the elements' crystals and molecules, whose runs had their own cutoff and k-meshes, with no correction. The electrons' responses are plain r²SCAN's. The spectrum is of independent electrons on a finer mesh, with the empty bands raised by HSE06's shift. Tauc's line is fitted where α is 30,000 to 200,000 per cm, and no gap is given where it ends well below the cells' lowest transitions. The index is at 633 nm, from ε∞ in a finite field, with that spectrum's dispersion.", "check_against_measurements": {"summary": "Against measurements on dense films and bulk glasses of oxides and oxynitrides, this method's mean error, and its root-mean-square error in a change, were: density 1% low and 5% (45 cases); Young's modulus 18% low and 21% (29 cases); index 1% high and 3% (34 cases); dielectric constant κ 3% low and 37% (76 cases); Tauc gap 13% low and 23% (31 cases, and 1 with no value). Over amorphous materials of all sorts, they were 1% high and 2% for 50 bond lengths, and 1% high and 13% for 53 coordination numbers. No formation energy or thermal conductivity was compared.", "properties": {"density": {"bar": "met", "least_change_taken_as_resolved": "12%"}, "Young's modulus": {"bar": "missed, with an error in a change of 21% (23% among films), against a bar of 11% and 64% for predicting no change", "least_change_taken_as_resolved": "26%"}, "refractive index": {"bar": "missed, with an error in a change of 4.1% among films, against a bar of 3.5% and 19% for predicting no change", "least_change_taken_as_resolved": "7%"}, "dielectric constant κ": {"bar": "missed, with an error in a change of 37% (45% among films), against a bar of 15% and 90% for predicting no change", "least_change_taken_as_resolved": "57%"}, "Tauc gap": {"bar": "missed, with an error in a change of 23%, against a bar of 9% and 39% for predicting no change", "least_change_taken_as_resolved": "26%"}, "mean bond length": {"bar": "missed, with an error in a change of 2.7% among films, against a bar of 2% and 22% for predicting no change", "least_change_taken_as_resolved": "4%"}, "mean coordination number": {"bar": "missed, with an error in a change of 13% (15% among films), against a bar of 10% and 69% for predicting no change", "least_change_taken_as_resolved": "17%"}}}, "atoms_in_the_cell": {"Al": 13, "B": 9, "O": 61, "Si": 14}, "density_g_per_cm3": 2.189, "youngs_modulus_gpa": 70.362, "mean_coordination": 3.944, "mean_bond_length_angstrom": 1.653, "formation_energy_ev_per_atom": -2.921, "static_dielectric_constant": 4.521, "refractive_index": 1.48, "tauc_gap_ev": 6.962, "bulk_modulus_gpa": 44.101, "shear_modulus_gpa": 28.508, "electronic_dielectric_constant": 2.165, "hse06_gap_between_levels_at_gamma_ev": 5.656, "failures": [], "structure_from_the_learned_potential": {"cubic_cell_side_angstrom": 11.132, "positions_angstrom": {"Al": [[6.109, 6.099, 4.748], [8.558, 8.657, 0.957], [4.139, 6.773, 6.961], [8.46, 6.398, 9.329], [6.042, 8.759, 6.419], [1.731, 4.25, 7.563], [7.723, 3.841, 5.001], [2.539, 4.468, 0.315], [4.777, 5.962, 0.272], [9.319, 6.735, 3.804], [9.562, 4.462, 7.547], [10.865, 3.005, 5.691], [0.445, 8.978, 2.387]], "B": [[10.664, 4.231, 3.058], [10.442, 7.83, 11.065], [7.325, 10.197, 9.935], [1.406, 7.054, 7.12], [8.289, 3.821, 9.969], [2.241, 10.921, 2.978], [7.223, 7.918, 2.812], [8.183, 6.656, 6.121], [6.337, 10.239, 2.693]], "O": [[0.028, 1.347, 5.436], [2.072, 5.669, 3.463], [8.431, 7.361, 2.371], [6.821, 0.279, 3.096], [8.109, 5.732, 4.87], [6.319, 7.39, 3.55], [9.131, 7.671, 5.427], [10.796, 9.881, 5.892], [5.605, 3.322, 8.788], [5.055, 9.896, 2.716], [4.963, 2.815, 2.196], [8.907, 2.968, 10.837], [2.464, 3.133, 1.349], [2.991, 0.901, 2.64], [1.298, 6.003, 8.171], [6.293, 4.444, 3.899], [2.76, 10.005, 3.88], [7.983, 9.855, 11.047], [9.136, 0.545, 6.814], [0.233, 7.373, 6.51], [6.79, 1.49, 7.366], [0.087, 3.656, 7.36], [10.403, 8.761, 0.992], [2.569, 7.54, 6.843], [8.692, 6.049, 7.313], [0.365, 7.403, 10.32], [8.864, 1.297, 1.861], [9.309, 3.745, 5.907], [1.03, 10.608, 2.448], [5.052, 8.146, 7.817], [5.752, 5.339, 1.507], [6.888, 7.217, 6.136], [1.16, 4.856, 10.501], [2.062, 4.555, 5.911], [3.752, 7.686, 3.163], [10.792, 8.176, 3.835], [4.57, 6.125, 5.452], [0.44, 3.715, 4.093], [9.168, 7.394, 10.807], [7.959, 11.024, 9.053], [3.05, 3.194, 3.906], [7.532, 3.543, 1.799], [3.172, 5.974, 1.138], [8.296, 3.415, 8.545], [7.086, 10.06, 6.706], [7.746, 5.016, 10.192], [9.236, 11.095, 4.172], [8.058, 2.328, 4.185], [4.834, 9.059, 5.238], [5.093, 7.341, 10.463], [1.483, 7.733, 1.88], [4.083, 4.526, 10.519], [10.299, 5.487, 3.207], [6.039, 9.735, 9.667], [7.271, 9.225, 2.288], [2.877, 3.383, 8.501], [10.086, 5.448, 9.136], [4.234, 5.562, 8.172], [10.241, 3.438, 2.047], [6.719, 3.948, 6.445], [7.293, 7.594, 9.008]], "Si": [[4.125, 9.128, 3.823], [6.793, 3.042, 7.735], [0.43, 5.93, 9.609], [2.043, 4.347, 4.348], [6.082, 4.014, 2.333], [4.229, 4.166, 8.905], [5.832, 8.161, 9.296], [10.079, 0.18, 5.564], [2.621, 6.814, 2.455], [10.624, 8.367, 5.465], [8.263, 0.993, 3.356], [7.709, 0.163, 7.48], [8.887, 2.832, 1.337], [3.383, 2.457, 2.483]]}}, "structure_relaxed_by_dft": {"cubic_cell_side_angstrom": 11.128, "positions_angstrom": {"Al": [[6.116, 6.091, 4.741], [8.551, 8.648, 0.955], [4.144, 6.748, 6.952], [8.451, 6.402, 9.316], [6.043, 8.753, 6.413], [1.726, 4.241, 7.568], [7.732, 3.837, 4.999], [2.537, 4.47, 0.323], [4.766, 5.966, 0.272], [9.312, 6.731, 3.804], [9.562, 4.456, 7.552], [10.869, 3.008, 5.693], [0.434, 8.988, 2.381]], "B": [[10.667, 4.244, 3.067], [10.438, 7.836, 11.053], [7.295, 10.178, 9.927], [1.409, 7.039, 7.108], [8.292, 3.822, 9.965], [2.239, 10.929, 2.978], [7.229, 7.917, 2.823], [8.179, 6.649, 6.125], [6.348, 10.243, 2.698]], "O": [[0.026, 1.349, 5.424], [2.069, 5.669, 3.457], [8.426, 7.343, 2.363], [6.814, 0.294, 3.107], [8.103, 5.727, 4.866], [6.316, 7.383, 3.547], [9.127, 7.666, 5.426], [10.778, 9.876, 5.907], [5.616, 3.321, 8.8], [5.067, 9.881, 2.692], [4.957, 2.823, 2.195], [8.923, 2.973, 10.831], [2.448, 3.154, 1.378], [2.993, 0.912, 2.655], [1.295, 5.996, 8.166], [6.309, 4.438, 3.892], [2.768, 10.001, 3.871], [7.891, 9.823, 11.071], [9.129, 0.56, 6.811], [0.241, 7.362, 6.487], [6.777, 1.471, 7.395], [0.086, 3.647, 7.371], [10.391, 8.769, 0.987], [2.579, 7.514, 6.836], [8.689, 6.042, 7.316], [0.369, 7.404, 10.317], [8.872, 1.292, 1.858], [9.317, 3.757, 5.904], [1.02, 10.618, 2.458], [5.043, 8.127, 7.793], [5.748, 5.349, 1.509], [6.882, 7.208, 6.132], [1.162, 4.855, 10.5], [2.053, 4.577, 5.922], [3.753, 7.686, 3.15], [10.774, 8.193, 3.825], [4.573, 6.105, 5.441], [0.445, 3.718, 4.1], [9.161, 7.403, 10.786], [7.976, 10.986, 9.055], [3.058, 3.202, 3.926], [7.518, 3.522, 1.777], [3.163, 5.98, 1.133], [8.296, 3.411, 8.537], [7.102, 10.042, 6.703], [7.747, 5.018, 10.181], [9.228, 11.083, 4.173], [8.087, 2.339, 4.176], [4.855, 9.07, 5.217], [5.064, 7.347, 10.455], [1.47, 7.738, 1.884], [4.076, 4.526, 10.521], [10.328, 5.507, 3.226], [6.009, 9.738, 9.614], [7.306, 9.238, 2.33], [2.884, 3.381, 8.494], [10.083, 5.451, 9.134], [4.263, 5.556, 8.176], [10.226, 3.457, 2.056], [6.727, 3.926, 6.439], [7.274, 7.59, 9.001]], "Si": [[4.133, 9.127, 3.809], [6.796, 3.031, 7.739], [0.43, 5.93, 9.608], [2.045, 4.355, 4.357], [6.08, 4.016, 2.326], [4.235, 4.16, 8.909], [5.807, 8.154, 9.278], [10.074, 0.182, 5.563], [2.614, 6.817, 2.45], [10.618, 8.365, 5.459], [8.267, 0.995, 3.353], [7.712, 0.153, 7.486], [8.892, 2.83, 1.332], [3.38, 2.467, 2.498]]}}, "run_times": ["melt and quench on the learned potential PET-MAD-S 1.6 (with VASP's single points, to correct its pressure), 6 runs (97 to 100 atoms): 3,835 to 11,062 s each on 4 vCPUs (AMD EPYC, Intel Xeon).", "r²SCAN+rVV10 relaxation in VASP, 6 runs (97 to 100 atoms): 199 to 364 s each on 16 vCPUs (AMD EPYC, Intel Xeon).", "r²SCAN response to a field in VASP, 4 runs (97 atoms): 756 to 1,311 s each on 16 vCPUs (AMD EPYC, Intel Xeon).", "r²SCAN response to a field in VASP (again, by damped steps, as the Born charges had missed their sum rule), 3 runs (97 atoms): 699 to 2,319 s each on 16 vCPUs (AMD EPYC, Intel Xeon).", "r²SCAN+rVV10 force constants in VASP, 4 runs (97 atoms): 386 to 574 s each on 16 vCPUs (AMD EPYC, Intel Xeon).", "r²SCAN+rVV10 elastic constants in VASP, 6 runs (97 to 100 atoms): 607 to 1,090 s each on 16 vCPUs (AMD EPYC, Intel Xeon).", "HSE06 levels in VASP, 4 runs (97 atoms): 98 to 207 s each on 16 vCPUs (AMD EPYC).", "r²SCAN optical spectrum in VASP, 4 runs (97 atoms): 514 to 593 s each on 16 vCPUs (AMD EPYC, Intel Xeon)."]}